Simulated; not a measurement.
{"formula": "In6ICl5", "space_group": "C2/m", "property": "Bader charges", "method": {"name": "r²SCAN+rVV10, with Bader's analysis of the density", "program": "our DFT code", "known_error": "In our tests on over 100 crystals, our DFT code's and VASP's mean charges of an element differed by 0.01 e in the median, and by about 0.3 e at most, in perchlorates, where our DFT code's match a calculation with all the electrons."}, "notes": ["A Bader charge is not an oxidation state: in a salt it's usually smaller, and in an alloy it also counts how the atoms share the space.", "Our own script averages the atoms' charges, and gives any maximum of the density on a bond between two like atoms of a non-metal or metalloid to those atoms.", "The values leave out spin–orbit coupling.", "The remaining notes are on the crystal's structure and ground state.", "The gap of a halide in r²SCAN+rVV10 is typically 25 to 35% too narrow, by our tests."], "structure": {"cell": {"a": 6.766, "b": 14.916, "c": 8.112, "beta": 116.33}, "sites": [["In", "4i", 0.3079, 0, 0.7621], ["In", "8j", 0.208, 0.3256, 0.7259], ["I", "2a", 0, 0, 0], ["Cl", "2d", 0, 0.5, 0.5], ["Cl", "4g", 0, 0.3025, 0], ["Cl", "4h", 0, 0.1276, 0.5]], "relaxed_in": "r²SCAN+rVV10", "starting_structure": "a calculated one from the Alexandria database"}, "values": {"mean_charges_e": {"In": 0.74, "I": -0.6, "Cl": -0.76}, "mean_basin_volumes_Å3": {"In": 28.5, "I": 45.0, "Cl": 30.2}}, "ground_state": {"method": "r²SCAN+rVV10", "program": "our DFT code", "energy_above_hull_meV_per_atom": 66, "magnetic_order": "none"}, "run_times": {"this_property": ["Our DFT code, r²SCAN+rVV10 single point with Bader charges (12 atoms, 120 k-points): 19 s on 16 vCPUs (Intel Xeon)."]}}